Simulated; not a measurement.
{"formula": "Sr3LaNb3O12", "space_group": "R3", "property": "orbital make-up of the electronic states", "method": {"name": "r²SCAN, with Löwdin's projections of the states", "program": "our DFT code", "known_error": "In our tests on 61 crystals, our DFT code and VASP agreed within 0.05 eV on a centre and 1 point on a share nine times in ten, but another choice of orbitals often changes a share by 10 to 60% of itself, and typically moves a centre by 0.1 eV, or by 0.3 for an early metal's d and 0.7 for a metal's p."}, "notes": ["Our DFT code projects the states on free atoms' orbitals, made orthogonal by Löwdin's method, and our own script averages over energy, so counts and shares are approximate.", "A shell's centre is the mean energy of the middle 80% of its filled states, over all its element's atoms, and its marks are the means around their 10% and 90% points. Its count includes its share of the bonds, so a formally empty shell has one too.", "What a shell has below the lowest energy that is counted, as in the 2s bands of N, O and F, is left out, so its count can be short.", "Energies are from the valence-band top, and states are counted down to −12 eV. A shell may have gaps between its marks, so its centre is a mean and needn't be a level. Weight in a distant band can pull a mark far out, and the centre too.", "The shares of the highest filled and the lowest empty state are means over any states that are degenerate with them. Those within 0.3 eV can differ, since a flatter band nearby can outweigh that state.", "The rest of the states lies in shells that aren't named, such as most elements' outer s, or in no orbital, as between the atoms. Most metals' empty p shells aren't projected on, so their neighbours' counts and shares take in part of that weight.", "The empty d shell of Sr is projected on for the shares, and not for the counts.", "The d shells of Sr and La are wide enough to take in part of the neighbours' states, so their weight in the filled states can be too high.", "The f shell of La is empty in the free atom, so its count is mixed in from other states, and its weight in the filled states depends much on the projection.", "The remaining notes are on the crystal's structure and ground state.", "In a wide-gap oxide of Ti, V, Nb, Ta, Mo or W, the gap in r²SCAN is typically 0 to 15% below the measured edge of absorption, by our tests."], "values": {"filled_shells": {"La 5d": {"electrons_per_atom": 1.1, "centre_eV": -2.41, "lower_mark_eV": -4.1, "upper_mark_eV": -0.7}, "La 4f": {"electrons_per_atom": 0.2, "centre_eV": -1.43, "lower_mark_eV": -3.3, "upper_mark_eV": -0.3}, "Nb 4d": {"electrons_per_atom": 2.6, "centre_eV": -3.19, "lower_mark_eV": -4.3, "upper_mark_eV": -1.7}, "O 2p": {"electrons_per_atom": 5.0, "centre_eV": -1.74, "lower_mark_eV": -3.8, "upper_mark_eV": -0.3}}, "shares_within_0.3_eV_of_the_valence_band_top_percent": {"O 2p": 95, "Sr 4d": 2, "La 5d": 1, "Nb 4d": 1, "the rest": 2}, "shares_within_0.3_eV_of_the_conduction_band_bottom_percent": {"Nb 4d": 71, "O 2p": 19, "La 4f": 2, "Sr 4d": 2, "La 5d": 2, "the rest": 4}, "shares_of_the_highest_filled_state_percent": {"O 2p": 95, "Sr 4d": 1, "Nb 4d": 1, "La 5d": 1, "the rest": 1}, "shares_of_the_lowest_empty_state_percent": {"Nb 4d": 74, "O 2p": 16, "Sr 4d": 2, "La 5d": 1, "the rest": 7}}, "structure": {"cell": {"a": 5.673, "c": 27.304}, "sites": [["Sr", "3a", 0, 0, 0], ["Sr", "3a", 0, 0, 0.145], ["Sr", "3a", 0, 0, 0.4266], ["La", "3a", 0, 0, 0.5721], ["Nb", "3a", 0, 0, 0.287], ["Nb", "3a", 0, 0, 0.7101], ["Nb", "3a", 0, 0, 0.8619], ["O", "9b", 0.0002, 0.4361, 0.5783], ["O", "9b", 0.0019, 0.4358, 0.4064], ["O", "9b", 0.0042, 0.5666, 0.1663], ["O", "9b", 0.1161, 0.7796, 0.3236]], "relaxed_in": "r²SCAN", "starting_structure": "a calculated one from the Materials Project"}, "ground_state": {"method": "r²SCAN", "program": "our DFT code", "energy_above_hull_meV_per_atom": 5, "magnetic_order": "none"}, "run_times": {"this_property": ["Our DFT code, r²SCAN single point with density of states, 2 runs (19 atoms, 5×5×5 k-mesh, 12×12×12 k-mesh for the density of states): 90 to 94 s each on 16 vCPUs (AMD EPYC).", "Of these, the runs added for the analysis of the shells (methods run: r²SCAN) used 25 vCPU-minutes.", "Of these, the runs added for the analysis of the band edges (methods run: r²SCAN) used 24 vCPU-minutes.", "A calculation may also rest on runs that weren't added for it."]}}